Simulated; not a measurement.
{"series": "SiO* → O* + Si* on Mo₃Si(110)", "what_changes": "the layer that covers the face", "about": "These values are gathered from the members' own records, and the series may have further members that aren't given here. A pair of members is compared in the methods that have both. The methods disagree on it if two put it in opposite orders, each by more than any stated margin, and it's otherwise too close to tell if one is within that margin. Signs are counted likewise. A percentage is null where the mean size is within the margin. Agreement between methods doesn't show that they're right.", "quantities": [{"quantity": "the top above the free molecule, in eV", "methods_and_checks": ["Plane-wave PAW DFT. rev-vdW-DF2 made the structures and vibrations, from starts that learned potentials proposed, and r²SCAN+rVV10, optB88-vdW and RPBE are single points on those structures. optB88-vdW is close kin to rev-vdW-DF2, so their agreement shows little. RPBE has no dispersion, so it binds large fragments too weakly, to the slab and to each other. A star marks what is adsorbed. Energies are electronic, with no zero-point energy unless they say so. PET-MAD ran with D3 dispersion. A covered cell keeps its whole layer, and no barrier to getting through that is counted. Against 15 barriers of small molecules on Ru, Rh, Ir and NiAl, derived from measurements (three are those of functionals that match molecular beams, one of them RPBE), the mean absolute error was 0.41 eV (46% of the mean size) in rev-vdW-DF2, 0.50 (55%) in r²SCAN+rVV10, 0.35 (39%) in optB88-vdW and 0.16 (18%) in RPBE. On average rev-vdW-DF2 put the 7 from the gas 0.56 eV (77%) too low, the 5 splittings on the surface 0.29 eV (31%) too low and the 3 recombinations 0.28 eV (22%) too high. In rev-vdW-DF2, 29 differences between them of over 0.2 eV (0.87 on average) were 58% off, and 86% had the right sign. So rev-vdW-DF2 missed our pass mark (0.2 eV and 25%, with differences under 50% off and 85% right in sign). RPBE met it. Trends between faces are barely tested. No measured case had a halogen, a precursor or a large ligand, or was on Mo or a silicide. That check is of clean faces. Among spectators only two values were checked, water's binding among O on Ru and CO's barrier to burning among O on Rh (with 0.44 of a layer, against the measured 0.5), and the mean absolute error was 0.18 eV (20% of the mean size) in rev-vdW-DF2, 0.33 (37%) in r²SCAN+rVV10, 0.18 (21%) in optB88-vdW and 0.27 (30%) in RPBE. These are too few for a pass."], "members": [{"member": "none", "rev-vdW-DF2": -1.97, "r²SCAN+rVV10": -2.27, "optB88-vdW": -1.8, "RPBE": -1.23}, {"member": "O*, 16 in the cell, or 11.8 a nm²", "note": "Its own record lists doubts. ", "r²SCAN+rVV10": -1.45, "optB88-vdW": -0.75, "RPBE": -0.19}, {"member": "Si*, 24 in the cell, or 17.7 a nm²", "note": "Its own record lists doubts.", "rev-vdW-DF2": -1.82, "r²SCAN+rVV10": -2.18, "optB88-vdW": -1.76, "RPBE": -1.17}]}]}